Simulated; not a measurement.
{"formula": "SiAsS", "space_group": "P-1", "property": "electric field gradients and quadrupole couplings", "method": {"name": "r²SCAN+rVV10", "program": "dft", "known_error": "In our tests on 74 crystals, 83 quadrupole couplings of various elements lay typically 10% from the measured ones, and within 25% four times in five, though small ones can be far off."}, "notes": ["The gradients are for atoms at rest. Vzz is the tensor's principal value of largest size. A coupling is the size of eQVzz/h, for the isotope's tabulated quadrupole moment Q (Stone, IAEA, INDC(NDS)-0833, 2021).", "The remaining notes are on the crystal's structure and ground state.", "The gap in r²SCAN+rVV10 is typically 20 to 30% too narrow, by our tests."], "caution": "Some of these results are doubtful; see the notes after them.", "values": {"sites": {"Si": {"Vzz_1e21_V_per_m2": 1.92, "asymmetry": 0.58}, "As": {"Vzz_1e21_V_per_m2": -15.6, "asymmetry": 0.9, "Vzz_axis": "at 42° to its shortest bond (to Si)", "isotope": "75As", "quadrupole_coupling_size_MHz": 117, "highest_NQR_line_MHz": 66.1}, "S": {"Vzz_1e21_V_per_m2": -13.0, "asymmetry": 0.53, "isotope": "33S", "quadrupole_coupling_size_MHz": 21.8, "highest_NQR_line_MHz": 11.4}}}, "structure": {"cell": {"a": 4.395, "b": 5.847, "c": 6.075, "alpha": 66.33, "beta": 78.28, "gamma": 89.91}, "sites": [["Si", "2i", 0.0006, 0.2602, 0.4987], ["As", "2i", 0.4016, 0.0789, 0.3075], ["S", "2i", 0.1311, 0.3933, 0.7529]], "relaxed_in": "r²SCAN+rVV10", "starting_structure": "a calculated one from the Alexandria database"}, "ground_state": {"method": "r²SCAN+rVV10", "program": "dft", "energy_above_hull_meV_per_atom": 67, "magnetic_order": "none"}, "notes_on_the_results": {"notes": ["By Löwdin's projections, As's p orbital along the axis of Vzz holds 1.30 electrons, and the two across it 1.03 each on average. These counts move charge from anions to cations, so they compare only between sites with like neighbours, and to about 0.03 electron. In our tests such counts followed large changes of a gradient, but not always those of about 10%.", "Where the asymmetry is near 1, Vzz's sign and axis say little."]}, "run_times": {"this_property": ["r²SCAN+rVV10 single point with electric field gradients (6 atoms, 300 k-points): 5 s on 16 vCPUs (AMD EPYC).", "r²SCAN+rVV10 single point (6 atoms, 300 k-points): 6 s on 16 vCPUs (AMD EPYC).", "Together these used 2.9 vCPU-minutes."]}}